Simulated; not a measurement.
{"formula": "Sb17S27", "space_group": "P1", "property": "orbital make-up of the electronic states", "method": {"name": "r²SCAN+rVV10, with Löwdin's projections of the states", "program": "our DFT code", "known_error": "In our tests on 61 crystals, our DFT code and VASP agreed within 0.05 eV on a centre and 1 point on a share nine times in ten, but another choice of orbitals often changes a share by 10 to 60% of itself, and typically moves a centre by 0.1 eV, or by 0.3 for an early metal's d and 0.7 for a metal's p."}, "notes": ["Our DFT code projects the states on free atoms' orbitals, made orthogonal by Löwdin's method, and our own script averages over energy, so counts and shares are approximate.", "A shell's centre is the mean energy of the middle 80% of its filled states, over all its element's atoms, and its marks are the means around their 10% and 90% points. Its count includes its share of the bonds, so a formally empty shell has one too.", "Energies are from the Fermi level, and states are counted down to −17 eV. A shell may have gaps between its marks, so its centre is a mean and needn't be a level. Weight in a distant band can pull a mark far out, and the centre too.", "Densities of states are of both spins, and are converged to about 5%, except beside narrow peaks and in dips. Those at the Fermi level are averaged over about 0.1 eV, so beside a steep edge they take in its tail.", "The rest of the states lies in shells that aren't named, such as most elements' outer s, or in no orbital, as between the atoms.", "These states are calculated without spin–orbit coupling, which would split Sb 5p."], "values": {"filled_shells": {"Sb 5s": {"electrons_per_atom": 1.8, "centre_eV": -8.56, "lower_mark_eV": -14.0, "upper_mark_eV": -1.4}, "Sb 5p": {"electrons_per_atom": 2.4, "centre_eV": null, "lower_mark_eV": null, "upper_mark_eV": -1.8}, "S 3p": {"electrons_per_atom": 4.6, "centre_eV": -2.89, "lower_mark_eV": -6.4, "upper_mark_eV": -0.9}}, "states_at_the_fermi_level_per_eV_per_atom": 0.16, "mean_states_per_eV_per_atom_in_ranges_from_the_fermi_level": {"−1.5 to 0 eV": 0.53, "−0.3 to 0 eV": 0.23, "0 to 0.3 eV": 0.076, "0 to 1.5 eV": 0.083}, "shares_at_the_fermi_level_percent": {"S 3p": 67, "Sb 5s": 23, "Sb 5p": 7, "the rest": 3}, "states_at_the_fermi_level_per_eV_per_atom_of_its_element": {"Sb 5s": 0.093, "Sb 5p": 0.029, "S 3p": 0.17}}, "structure": {"cell": {"a": 8.714, "b": 8.758, "c": 15.142, "alpha": 95.18, "beta": 102.33, "gamma": 96.33}, "sites": [["Sb", "1a", 0, 0, 0], ["Sb", "1a", 0.0079, 0.8256, 0.2786], ["Sb", "1a", 0.0181, 0.427, 0.1548], ["Sb", "1a", -0.0015, 0.566, 0.8655], ["Sb", "1a", 0.1026, 0.2804, 0.457], ["Sb", "1a", 0.2886, 0.5041, 0.6746], ["Sb", "1a", 0.3349, 0.7787, 0.1333], ["Sb", "1a", 0.3477, 0.1985, 0.2673], ["Sb", "1a", 0.331, 0.9331, 0.8606], ["Sb", "1a", 0.3481, 0.353, 0.0025], ["Sb", "1a", 0.4169, 0.6331, 0.4536], ["Sb", "1a", 0.6112, 0.8445, 0.689], ["Sb", "1a", 0.6653, 0.1069, 0.1412], ["Sb", "1a", 0.6703, 0.6763, 0.0021], ["Sb", "1a", 0.6863, 0.2531, 0.8774], ["Sb", "1a", 0.7891, 0.9114, 0.4899], ["Sb", "1a", 0.9566, 0.1824, 0.6911], ["S", "1a", 0.0039, 0.5489, 0.3048], ["S", "1a", 0.0115, 0.3081, 0.9272], ["S", "1a", 0.0347, 0.9091, 0.8431], ["S", "1a", 0.0526, 0.9258, 0.4415], ["S", "1a", 0.1369, 0.5616, 0.5277], ["S", "1a", 0.2299, 0.2186, 0.6091], ["S", "1a", 0.3063, 0.8853, 0.2945], ["S", "1a", 0.3179, 0.4695, 0.1876], ["S", "1a", 0.309, 0.8497, 0.6997], ["S", "1a", 0.3368, 0.0435, 0.0715], ["S", "1a", 0.3576, 0.619, 0.9455], ["S", "1a", 0.3692, 0.2243, 0.8411], ["S", "1a", 0.3892, 0.2961, 0.4291], ["S", "1a", 0.5079, 0.9179, 0.5329], ["S", "1a", 0.5482, 0.5579, 0.6036], ["S", "1a", 0.6369, 0.2082, 0.2934], ["S", "1a", 0.6389, 0.8239, 0.1736], ["S", "1a", 0.6488, 0.4103, 0.0675], ["S", "1a", 0.6642, 0.1723, 0.7146], ["S", "1a", 0.6759, 0.6835, 0.3907], ["S", "1a", 0.695, 0.9538, 0.9384], ["S", "1a", 0.6938, 0.5434, 0.8413], ["S", "1a", 0.8123, 0.197, 0.5274], ["S", "1a", 0.9023, 0.8563, 0.6363], ["S", "1a", 0.979, 0.1568, 0.2011], ["S", "1a", 0.9928, 0.7371, 0.0618], ["S", "1a", 0.975, 0.4852, 0.7017]], "relaxed_in": "r²SCAN+rVV10", "starting_structure": "a calculated one from the Alexandria database"}, "ground_state": {"method": "r²SCAN+rVV10", "program": "our DFT code", "energy_above_hull_meV_per_atom": 68, "magnetic_order": "none"}, "notes_on_the_results": {"notes": ["Part of Sb 5p lies far down, among the s bands, which pull its lower mark down to −12.9 eV, and can pull its centre too, which comes out at −4.86 eV, so neither is given as a value.", "Within 1.5 eV of the Fermi level the density of states, per eV and atom and averaged over about 0.1 eV, is highest (0.80) at the lower end of that range. Unaveraged, it is under 0.002, as in a gap or a very light band, from about +0.23 to +0.63 eV.", "The remaining notes are on the crystal's structure and ground state.", "The ground state's Fermi level lies about 0.2 eV below a gap of about 0.4 eV, with 1 hole between them for every 44 atoms."]}, "run_times": {"this_property": ["Our DFT code, r²SCAN+rVV10 single point with density of states (44 atoms, 60 k-points, 320-point k-mesh for the density of states): 20 min on 16 vCPUs (AMD EPYC)."]}}